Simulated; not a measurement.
{"subject": "A step of wet etching: the Si–O bond of Si(OH)–O at a corner of the cube Si₈O₁₂, whose other corners bear H, attacked in water by OH⁻, with 3 further water molecules", "context": "The cluster is a free molecule that stands for one site of SiO₂, with no lattice to hold it. The etchant is met in TMAH, KOH and ammonia baths. Clusters and etchants are crossed systematically, so this needn't be a workable etch, and one step's rate isn't a film's etch rate.", "cluster_smiles": "O[Si:1]12O[SiH]3O[SiH]4O[SiH]5O[SiH](O3)O[SiH](O[SiH](O5)O[SiH](O4)O1)[O:2]2", "etchant_smiles": "[OH-:3]", "numbered_atoms": "1 is the centre, 2 leaves it, and 3 or an atom like it attacks. Protons on N, O, S and halogens are free to move, so the names are of the starting forms.", "total_charge": -1, "method": {"search": "A learned potential (OrbMol-v2), with a correction for the solvent that we fitted to DFT, searched at random for the complexes, intermediates and saddles, with protons passing directly or by way of the other molecules. It kept only paths on which the named etchant breaks the named bond, though a water may bind the centre too, and which leave the cluster's other bonds whole. So an attack by another of the molecules, on another bond or on a capping group may be faster. Most of that search ran on a quicker network that we taught to copy the potential, which then refined the lowest. All structures are closed shells, so no path by way of radicals, or of the solid's own electrons and holes, was searched.", "structures_and_vibrations": "B3LYP-D4 in PySCF, in a C-PCM continuum of water with SMD's radii (but at least 2 Å for metals), then converged the lowest candidates, followed each saddle downhill to both its ends by relaxations in short steps, and gave the vibrations, by differences of its forces. Its basis is def2-SVP on H to F, and def2-TZVP on heavier atoms without the main groups' f functions, with diffuse functions on N, chalcogens and halogens. Every structure, vibration and energy here is from DFT or beyond. ", "energies": "Final energies are single points by PySCF, in the def2-TZVPD basis with density fitting, in SMD's continuum of water at 25 °C, with SMD18's radii for Br and I and at least 2 Å for each metal. Elements past Kr have def2's scalar-relativistic core potentials, and there is no other relativity, no spin–orbit coupling and no counterpoise correction. The second continuum is C-PCM, with 1.2 times the van der Waals radii (1.32 Å for H, and at least 2.4 Å for metals) and no surface tensions. The values in a vacuum are on the same structures. There most ions with two or more negative charges don't bind their last electrons, which only the basis holds in.", "charges_and_bond_orders": "Charges, Wiberg's bond orders (both in intrinsic atomic orbitals) and frontier levels are ωB97M-V's in SMD. Atoms are numbered by their lines in that point's own structure, and angles are in degrees.", "free_energies": "A free energy adds to each method's energy the zero-point and thermal terms of a rigid rotor and harmonic oscillator, with Grimme's free-rotor entropy for soft modes, at 1 mol/L. Each state is the lowest arrangement that was found for it, with no symmetry number or entropy of conformers, so values are for one bond. Changes of conformer and of hydrogen bonds, the moves of protons away from an intermediate's centre or within the reactants' and products' complexes, and a metal's uptake of water are all taken to be fast.", "barriers_and_rates": "The barrier is the largest rise in free energy along the path, from the separate reactants, their complex, or any intermediate that is reached before that rise's top. B3LYP-D4, with estimated thermal terms, judges which minima off the path are so reached. But where such a minimum seemed deep enough to raise the barrier, and its way in lay within about 30 kJ/mol of that top, ωB97M-V at 25 °C settles it for all methods. Every method's barrier is along the path that is lowest by ωB97M-V, which needn't be its own lowest. Rates are Eyring's, with no tunnelling or recrossing. The continuum is that of pure water at 25 °C at every temperature, which is a rough stand-in for a hot or concentrated bath, and its own entropy is counted in the energy. Bringing molecules together costs a gas's entropy here, so a barrier from the separate reactants probably grows too fast with temperature, by roughly 15 kJ/mol in 100 K, and these rates give no reliable activation energy."}, "known_errors": "These calculations missed their check against measurements, in every method. On 31 measured rates of molecules in water, ωB97M-V's barriers are 13 kJ/mol (17%) off on average, which is over a hundredfold in rate. It orders 49 of 53 clearly different pairs of molecules' rates rightly, but its differences are about as far off as the measured ones are large. Against 19 etch rates of Si, Ge and their compounds, each taken as one site's barrier, it's 27 kJ/mol (30%) off, and orders only 16 of 21 clear pairs rightly, so it doesn't predict selectivities. Its 22 activation energies are 30 kJ/mol (51%) too low on average. No molecule tested an oxidation, fluoride's attack on Si, or any bond of Si or Ge but Si–O, and nothing tested HfO₂, ZrO₂, a low-k film or any III–V compound but AlN. For Si–O bonds, ωB97M-V's barriers are 13 kJ/mol (19%) too high on average for four methylsiloxanes with H₃O⁺ and OH⁻, but 30 (30%) too low against six etch rates of silica. Water's own path also runs in such a bath, so a barrier above water's doesn't mean that this etchant slows the step. In our own tests, three new searches in place of the one, with an earlier and less thorough way of following them up, moved 102 barriers by 4 kJ/mol (6%) on average, 13 of them by over 10, and by at most 26. Converging and vibrating the structures again in a triple-zeta basis on every atom moved 21 smaller cases' barriers by 1.2 kJ/mol (1.4%) on average, and by at most 4. The forces leave out the grid's response. Adding it, on a finer grid, moved 34 structures' free energies by 0.3 kJ/mol on average (0.4% of a typical barrier), and by at most 3.", "separate_reactants": {"about": "The zero of every level is the cluster alone at 1 mol/L, and the etchant together with its waters at 1 mol/L, each in the continuum.", "cluster": {"centre": "Si2", "centre's_charge": 1.97, "centre's_neighbours": [{"atoms": "Si2–O21", "group": "O(Si), which leaves", "length_ang": 1.622, "bond_order": 0.72, "charge": -1.01, "hydrogen_bonds_accepted": 0}, {"atoms": "Si2–O1", "group": "OH", "length_ang": 1.62, "bond_order": 0.79, "charge": -0.9, "hydrogen_bonds_accepted": 0, "angle_from_the_leaving_atom": 106}, {"atoms": "Si2–O3", "group": "O(Si)", "length_ang": 1.626, "bond_order": 0.71, "charge": -1.01, "hydrogen_bonds_accepted": 0, "angle_from_the_leaving_atom": 110}, {"atoms": "Si2–O20", "group": "O(Si)", "length_ang": 1.626, "bond_order": 0.71, "charge": -1.01, "hydrogen_bonds_accepted": 0, "angle_from_the_leaving_atom": 110}], "highest_filled_eV": -11.339, "lowest_empty_eV": 0.742}, "etchant_with_its_waters": {"molecules": "OH⁻ + 3 H₂O", "highest_filled_eV": -9.85}}, "mechanism": "associative: the centre takes a new group, and the bond breaks afterwards", "lowest_path_found": [{"point": "the reactants' complex", "molecules": "Si₈H₇O₁₃⁻ + 4 H₂O", "free_energy_at_25_C_kJ_per_mol": {"ωB97M-V": -20.7, "PBE0-D3(BJ)": -20.1, "r²SCAN-D4": -23.2, "LC-ωPBE-D3(BJ)": -17.3, "ωB97M-V in C-PCM": -19.6}, "energy_without_thermal_terms_by_ωB97M-V_kJ_per_mol": -93.0, "centre": "Si2", "centre's_charge": 1.89, "centre's_neighbours": [{"atoms": "Si2–O21", "group": "O(Si), which leaves", "length_ang": 1.651, "bond_order": 0.67, "charge": -1.01, "hydrogen_bonds_accepted": 0}, {"atoms": "Si2–O1", "group": "O", "length_ang": 1.571, "bond_order": 1.01, "charge": -1.08, "hydrogen_bonds_accepted": 2, "angle_from_the_leaving_atom": 113}, {"atoms": "Si2–O3", "group": "O(Si)", "length_ang": 1.65, "bond_order": 0.66, "charge": -1.01, "hydrogen_bonds_accepted": 0, "angle_from_the_leaving_atom": 106}, {"atoms": "Si2–O20", "group": "O(Si)", "length_ang": 1.648, "bond_order": 0.66, "charge": -1.01, "hydrogen_bonds_accepted": 0, "angle_from_the_leaving_atom": 106}]}, {"point": "saddle 1", "what": "Between the two ends of its descents, Si2–O22 forms and H39 moves from O22 to O1.", "unstable_mode_per_cm": "198i", "that_mode_mostly_changes": ["Si2–O22"], "free_energy_at_25_C_kJ_per_mol": {"ωB97M-V": 47.3, "PBE0-D3(BJ)": 52.9, "r²SCAN-D4": 44.5, "LC-ωPBE-D3(BJ)": 54.3, "ωB97M-V in C-PCM": 44.7}, "energy_without_thermal_terms_by_ωB97M-V_kJ_per_mol": -29.4, "centre": "Si2", "centre's_charge": 1.91, "centre's_neighbours": [{"atoms": "Si2–O21", "group": "O(Si), which leaves", "length_ang": 1.634, "bond_order": 0.69, "charge": -1.0, "hydrogen_bonds_accepted": 0}, {"atoms": "Si2–O1", "group": "OH", "length_ang": 1.637, "bond_order": 0.78, "charge": -0.9, "hydrogen_bonds_accepted": 0, "angle_from_the_leaving_atom": 118}, {"atoms": "Si2–O3", "group": "O(Si)", "length_ang": 1.667, "bond_order": 0.64, "charge": -1.01, "hydrogen_bonds_accepted": 0, "angle_from_the_leaving_atom": 102}, {"atoms": "Si2–O20", "group": "O(Si)", "length_ang": 1.638, "bond_order": 0.69, "charge": -1.0, "hydrogen_bonds_accepted": 0, "angle_from_the_leaving_atom": 113}, {"atoms": "Si2–O22", "group": "OH", "length_ang": 2.437, "bond_order": 0.19, "charge": -0.9, "hydrogen_bonds_accepted": 2, "angle_from_the_leaving_atom": 79}]}, {"point": "intermediate 1", "what": "an adduct", "molecules": "Si₈H₉O₁₄⁻ + 3 H₂O", "free_energy_at_25_C_kJ_per_mol": {"ωB97M-V": 5.6, "PBE0-D3(BJ)": 13.8, "r²SCAN-D4": 7.3, "LC-ωPBE-D3(BJ)": 11.1, "ωB97M-V in C-PCM": 2.7}, "energy_without_thermal_terms_by_ωB97M-V_kJ_per_mol": -75.4, "centre": "Si2", "centre's_charge": 1.87, "centre's_neighbours": [{"atoms": "Si2–O21", "group": "O(Si), which leaves", "length_ang": 1.765, "bond_order": 0.54, "charge": -1.01, "hydrogen_bonds_accepted": 0}, {"atoms": "Si2–O1", "group": "OH", "length_ang": 1.684, "bond_order": 0.71, "charge": -0.92, "hydrogen_bonds_accepted": 0, "angle_from_the_leaving_atom": 89}, {"atoms": "Si2–O3", "group": "O(Si)", "length_ang": 1.68, "bond_order": 0.63, "charge": -1.01, "hydrogen_bonds_accepted": 0, "angle_from_the_leaving_atom": 92}, {"atoms": "Si2–O20", "group": "O(Si)", "length_ang": 1.674, "bond_order": 0.63, "charge": -1.01, "hydrogen_bonds_accepted": 0, "angle_from_the_leaving_atom": 92}, {"atoms": "Si2–O22", "group": "OH", "length_ang": 1.791, "bond_order": 0.52, "charge": -0.85, "hydrogen_bonds_accepted": 2, "angle_from_the_leaving_atom": 175}]}, {"point": "saddle 2", "what": "Between the two ends of its descents, Si2–O21 breaks.", "unstable_mode_per_cm": "192i", "that_mode_mostly_changes": ["Si2–O21"], "free_energy_at_25_C_kJ_per_mol": {"ωB97M-V": 25.7, "PBE0-D3(BJ)": 36.6, "r²SCAN-D4": 28.3, "LC-ωPBE-D3(BJ)": 34.9, "ωB97M-V in C-PCM": 23.5}, "energy_without_thermal_terms_by_ωB97M-V_kJ_per_mol": -52.1, "centre": "Si2", "centre's_charge": 1.9, "centre's_neighbours": [{"atoms": "Si2–O21", "group": "O(Si), which leaves", "length_ang": 2.312, "bond_order": 0.22, "charge": -1.04, "hydrogen_bonds_accepted": 1}, {"atoms": "Si2–O1", "group": "OH", "length_ang": 1.694, "bond_order": 0.64, "charge": -0.89, "hydrogen_bonds_accepted": 1, "angle_from_the_leaving_atom": 173}, {"atoms": "Si2–O3", "group": "O(Si)", "length_ang": 1.639, "bond_order": 0.68, "charge": -1.01, "hydrogen_bonds_accepted": 0, "angle_from_the_leaving_atom": 85}, {"atoms": "Si2–O20", "group": "O(Si)", "length_ang": 1.63, "bond_order": 0.69, "charge": -1.0, "hydrogen_bonds_accepted": 0, "angle_from_the_leaving_atom": 83}, {"atoms": "Si2–O23", "group": "OH", "length_ang": 1.643, "bond_order": 0.77, "charge": -0.91, "hydrogen_bonds_accepted": 0, "angle_from_the_leaving_atom": 77}]}, {"point": "the products' complex", "molecules": "Si₈H₉O₁₄⁻ + 3 H₂O", "free_energy_at_25_C_kJ_per_mol": {"ωB97M-V": -24.6, "PBE0-D3(BJ)": -26.2, "r²SCAN-D4": -33.6, "LC-ωPBE-D3(BJ)": -18.8, "ωB97M-V in C-PCM": -28.2}, "energy_without_thermal_terms_by_ωB97M-V_kJ_per_mol": -100.9, "centre": "Si2", "centre's_charge": 1.93, "centre's_neighbours": [{"atoms": "Si2–O21", "group": "O(Si), which leaves", "length_ang": 3.554, "bond_order": 0, "charge": -1.06, "hydrogen_bonds_accepted": 2}, {"atoms": "Si2–O1", "group": "OH", "length_ang": 1.618, "bond_order": 0.8, "charge": -0.94, "hydrogen_bonds_accepted": 1}, {"atoms": "Si2–O3", "group": "O(Si)", "length_ang": 1.633, "bond_order": 0.68, "charge": -1.02, "hydrogen_bonds_accepted": 0}, {"atoms": "Si2–O20", "group": "O(Si)", "length_ang": 1.635, "bond_order": 0.7, "charge": -1.01, "hydrogen_bonds_accepted": 0}, {"atoms": "Si2–O23", "group": "OH", "length_ang": 1.625, "bond_order": 0.79, "charge": -0.93, "hydrogen_bonds_accepted": 0}]}], "barrier": {"at_25_C_kJ_per_mol": {"ωB97M-V": 68.0, "PBE0-D3(BJ)": 73.0, "r²SCAN-D4": 67.8, "LC-ωPBE-D3(BJ)": 71.6, "ωB97M-V in C-PCM": 64.2}, "range_over_the_methods_kJ_per_mol": 8.8, "that_range_as_percent_of_ωB97M-V's_barrier": 13, "by_ωB97M-V_it_runs": "from the reactants' complex to saddle 1", "its_parts_by_ωB97M-V_kJ_per_mol": {"energy_in_a_vacuum": 48.1, "the_continuum": 15.5, "zero_point_energy": -2.2, "thermal_enthalpy": -4.1, "minus_T_times_entropy": 10.8}, "the_same_rise_by_the_structures'_B3LYP-D4_kJ_per_mol": 78.4}, "rates": [{"celsius": 25, "barrier_by_ωB97M-V_kJ_per_mol": 68.0, "log10_of_the_rate_per_second_with_1_mol_per_L_of_etchant": {"ωB97M-V": 0.9, "PBE0-D3(BJ)": 0.0, "r²SCAN-D4": 0.9, "LC-ωPBE-D3(BJ)": 0.2, "ωB97M-V in C-PCM": 1.5}, "log10_of_the_dilute_rate_constant_from_the_separate_reactants_by_ωB97M-V_L_per_mol_s": 4.5}, {"celsius": 80, "barrier_by_ωB97M-V_kJ_per_mol": 69.6, "log10_of_the_rate_per_second_with_1_mol_per_L_of_etchant": {"ωB97M-V": 2.6, "PBE0-D3(BJ)": 1.8, "r²SCAN-D4": 2.6, "LC-ωPBE-D3(BJ)": 2.0, "ωB97M-V in C-PCM": 3.1}}], "net_reaction": {"about": "That bond's reaction with the neutral reagent, between separate molecules in the continuum with no explicit water, each at 1 mol/L but for water, which is pure. Against eight measured equilibria, ωB97M-V's net reactions are 28 kJ/mol (109%) too favourable for the four in which HF replaces a borate's OH, and 6 (47%) off on average for the rest.", "smiles": "O + O[Si]12O[SiH]3O[SiH]4O[SiH]5O[SiH](O3)O[SiH](O[SiH](O5)O[SiH](O4)O1)O2 >> O[SiH]1O[SiH]2O[SiH]3O[SiH](O1)O[SiH]1O[SiH](O3)O[SiH](O2)O[Si](O)(O)O1", "free_energy_at_25_C_kJ_per_mol": {"ωB97M-V": 22.9, "PBE0-D3(BJ)": 20.4, "r²SCAN-D4": 18.2, "LC-ωPBE-D3(BJ)": 25.1, "ωB97M-V in C-PCM": 21.6}, "energy_without_thermal_terms_by_ωB97M-V_kJ_per_mol": -5.3}, "other_saddles_or_held_points": {"about": "These are the structures' own B3LYP-D4 energies, with no thermal terms, above the reactants' complex. None is on the paths above.", "list": [{"between": ["intermediate 1", "an adduct"], "is_a_saddle": true, "energy_kJ_per_mol": 90.9, "changing_bonds_ang": ["O–H 1.04", "O–H 1.28", "O–H 1.16", "O–H 1.51"]}, {"between": ["the reactants' complex", "an adduct"], "is_a_saddle": true, "energy_kJ_per_mol": 95.5, "changing_bonds_ang": ["Si–O 2.31"]}]}, "starts_in_the_search": 12077, "series": ["SiOH with three bridges to a siloxane cage, in which what changes is the cage", "Si(OH)–O at a corner of the cube Si₈O₁₂, whose other corners bear H with each etchant"], "structures_ang": {"the separate cluster": ["O -2.585 -3.057 -1.117", "Si -1.547 -1.897 -0.668", "O -1.271 -1.941 0.934", "Si -0.601 -1.269 2.260", "O 1.021 -1.266 2.093", "Si 2.337 -0.847 1.224", "O 2.424 0.780 1.140", "Si 1.728 2.200 0.742", "O 0.303 2.332 1.523", "Si -1.209 1.779 1.781", "O -1.126 0.269 2.392", "O -2.009 1.737 0.360", "Si -2.156 1.140 -1.150", "O -0.839 1.555 -2.018", "Si 0.783 1.553 -2.188", "O 1.457 2.229 -0.866", "O 1.303 0.013 -2.320", "Si 1.389 -1.495 -1.704", "O 2.191 -1.449 -0.285", "O -0.125 -2.044 -1.441", "O -2.243 -0.487 -1.066", "H -2.368 -3.989 -0.963", "H -0.978 -2.028 3.448", "H 3.540 -1.378 1.857", "H 2.606 3.305 1.117", "H -1.906 2.657 2.717", "H -3.359 1.670 -1.784", "H 1.159 2.307 -3.380", "H 2.081 -2.377 -2.639"], "the reactants' complex": ["O 1.361 2.707 0.338", "Si 0.983 1.184 0.406", "O -0.297 0.902 1.409", "Si -1.385 -0.059 2.118", "O -2.311 -0.772 0.973", "Si -2.380 -1.719 -0.352", "O -1.766 -3.188 0.008", "Si -0.542 -4.125 0.534", "O -0.106 -3.649 2.032", "Si 0.435 -2.458 3.008", "O -0.628 -1.224 2.979", "O 1.884 -1.942 2.470", "Si 2.775 -1.256 1.283", "O 2.679 -2.199 -0.049", "Si 1.798 -2.953 -1.192", "O 0.732 -3.958 -0.470", "O 0.980 -1.849 -2.067", "Si -0.023 -0.556 -2.062", "O -1.496 -1.045 -1.545", "O 0.558 0.575 -1.066", "O 2.209 0.225 0.954", "O -0.763 4.201 0.831", "O -0.980 3.168 -3.130", "O 1.576 3.669 -2.116", "O -2.471 2.765 -0.775", "H 1.755 4.616 -2.029", "H -2.246 0.712 3.014", "H -3.768 -1.860 -0.786", "H -0.965 -5.523 0.565", "H 0.567 -2.967 4.371", "H 4.169 -1.179 1.717", "H 2.677 -3.725 -2.067", "H -0.142 -0.043 -3.424", "H 0.081 3.680 0.659", "H -1.518 2.999 -2.325", "H -0.077 3.356 -2.786", "H -0.617 5.066 0.419", "H 1.519 3.323 -1.174", "H -1.885 3.265 -0.151", "H -2.374 1.836 -0.523"], "saddle 1": ["O 3.084 1.184 -1.295", "Si 1.726 0.442 -0.759", "O 1.415 -0.456 -2.129", "Si 0.704 -1.661 -2.920", "O 0.679 -3.018 -2.002", "Si 0.098 -3.795 -0.696", "O -1.530 -3.663 -0.670", "Si -2.810 -2.680 -0.430", "O -2.945 -1.657 -1.692", "Si -2.228 -0.601 -2.711", "O -0.846 -1.259 -3.271", "O -1.891 0.774 -1.905", "Si -1.239 1.484 -0.584", "O -1.830 0.731 0.742", "Si -1.807 -0.590 1.693", "O -2.563 -1.817 0.932", "O -0.252 -1.009 1.982", "Si 1.112 -1.724 1.418", "O 0.700 -3.109 0.657", "O 1.854 -0.733 0.376", "O 0.370 1.341 -0.614", "O 2.339 1.883 1.108", "O -0.563 3.861 2.339", "O 1.501 4.250 0.459", "O 0.846 1.611 3.187", "H 3.232 1.741 1.456", "H 1.406 -1.954 -4.170", "H 0.472 -5.206 -0.745", "H -4.028 -3.476 -0.301", "H -3.128 -0.314 -3.825", "H -1.628 2.891 -0.565", "H -2.475 -0.304 2.960", "H 1.989 -2.035 2.544", "H 1.185 4.162 -0.452", "H 0.443 0.733 3.124", "H -0.188 3.030 2.712", "H 1.889 3.335 0.691", "H 0.084 4.090 1.634", "H 3.379 1.832 -0.632", "H 1.444 1.686 2.354"], "intermediate 1": ["O 2.398 2.622 0.763", "Si 1.149 1.537 0.448", "O 0.097 1.134 1.695", "Si -1.229 0.364 2.166", "O -2.129 -0.064 0.855", "Si -2.286 -1.120 -0.384", "O -1.949 -2.627 0.144", "Si -0.841 -3.752 0.553", "O -0.278 -3.420 2.048", "Si 0.220 -2.239 3.066", "O -0.839 -1.001 2.982", "O 1.698 -1.729 2.628", "Si 2.666 -1.217 1.396", "O 2.575 -2.371 0.220", "Si 1.703 -2.887 -1.052", "O 0.392 -3.704 -0.511", "O 1.206 -1.616 -1.941", "Si 0.264 -0.276 -2.016", "O -1.252 -0.716 -1.571", "O 0.809 0.884 -1.055", "O 2.239 0.204 0.836", "O 0.149 2.942 -0.034", "O -2.032 2.611 -3.221", "O 0.499 3.714 -2.605", "O -2.494 2.670 -0.453", "H 3.190 2.165 1.082", "H -2.058 1.200 3.036", "H -3.659 -1.073 -0.884", "H -1.454 -5.078 0.540", "H 0.254 -2.768 4.429", "H 4.044 -1.223 1.902", "H 2.510 -3.780 -1.882", "H 0.237 0.173 -3.408", "H 0.241 3.688 0.575", "H -2.318 2.555 -2.282", "H -1.126 2.983 -3.145", "H 1.233 3.188 -2.957", "H 0.422 3.435 -1.653", "H -2.733 1.830 -0.032", "H -1.517 2.762 -0.279"], "saddle 2": ["O 1.925 -1.221 2.296", "Si 1.386 -1.163 0.691", "O 0.022 -2.070 0.757", "Si -1.416 -2.223 1.484", "O -1.786 -0.838 2.270", "Si -2.248 0.722 2.155", "O -3.434 0.847 1.041", "Si -3.840 0.864 -0.540", "O -3.752 -0.651 -1.132", "Si -2.935 -2.068 -1.193", "O -2.544 -2.503 0.336", "O -1.592 -1.901 -2.079", "Si -0.307 -0.972 -2.562", "O -0.925 0.561 -2.753", "Si -1.296 1.941 -1.991", "O -2.798 1.823 -1.348", "O -0.233 2.227 -0.785", "Si 0.310 1.820 0.699", "O -0.980 1.630 1.690", "O 1.152 0.449 0.654", "O 0.923 -0.994 -1.568", "O 3.606 0.918 2.665", "O 2.695 -1.859 -0.017", "O 2.705 0.944 -2.098", "O 4.403 1.614 0.033", "H 2.262 -2.075 2.601", "H -1.425 -3.330 2.441", "H -2.741 1.185 3.450", "H -5.200 1.377 -0.690", "H -3.806 -3.091 -1.770", "H 0.021 -1.435 -3.925", "H -1.273 3.066 -2.927", "H 1.145 2.911 1.202", "H 3.030 0.117 2.610", "H 4.392 0.630 3.153", "H 2.543 -1.907 -0.977", "H 2.195 1.753 -2.246", "H 2.020 0.243 -1.899", "H 4.055 1.335 0.907", "H 3.742 1.325 -0.636"], "the products' complex": ["O -1.770 1.803 -0.724", "Si -1.253 0.499 -1.532", "O 0.275 0.170 -1.060", "Si 1.734 -0.528 -1.070", "O 1.553 -2.145 -1.239", "Si 0.676 -3.448 -0.796", "O 0.928 -3.747 0.788", "Si 1.003 -3.165 2.311", "O 2.035 -1.906 2.353", "Si 2.349 -0.343 1.981", "O 2.461 -0.212 0.354", "O 1.172 0.607 2.553", "Si -0.405 1.118 2.531", "O -1.319 -0.213 2.168", "Si -1.779 -1.748 2.377", "O -0.482 -2.668 2.765", "O -2.415 -2.298 0.976", "Si -2.265 -2.329 -0.648", "O -0.905 -3.144 -1.042", "O -2.177 -0.814 -1.225", "O -0.658 2.282 1.485", "O 0.140 2.789 -4.033", "O -1.343 0.727 -3.139", "O -0.389 4.095 -1.713", "O 1.388 3.501 0.325", "H -1.041 3.421 -1.427", "H 2.575 -0.026 -2.157", "H 1.085 -4.607 -1.586", "H 1.468 -4.217 3.212", "H 3.632 0.035 2.572", "H -0.709 1.494 3.928", "H -2.782 -1.885 3.435", "H -3.423 -3.012 -1.222", "H 0.013 3.374 -3.240", "H -0.822 1.478 -3.532", "H -1.341 1.984 0.210", "H -0.247 3.278 -4.776", "H 0.344 3.967 -1.063", "H 0.657 3.008 0.806", "H 2.039 2.824 0.090"]}, "run_times": ["search by a learned potential (OrbMol-v2) plus a model of solvation (40 atoms): 844 s on 32 vCPUs (AMD EPYC).", "convergence of saddles, with the descents to their ends, by B3LYP-D4 in C-PCM water, in PySCF, 4 runs (40 atoms): 2,623 to 4,274 s each on 32 vCPUs (AMD EPYC, Intel Xeon).", "relaxation of the lowest candidates by B3LYP-D4 in C-PCM water, in PySCF, 5 runs (29 to 40 atoms): 501 to 2,314 s each on 32 vCPUs (AMD EPYC).", "vibrations by B3LYP-D4 in C-PCM water, in PySCF, 19 runs (29 to 40 atoms): 735 to 3,512 s each on 32 vCPUs (AMD EPYC, Intel Xeon).", "def2-TZVPD single points in PySCF, in four functionals in SMD water, and in ωB97M-V also in C-PCM and a vacuum, 7 runs (40 atoms): 1,030 to 2,934 s each on 32 vCPUs (AMD EPYC, Intel Xeon).", "search by a learned potential (OrbMol-v2) plus a model of solvation, 3 runs (11 to 32 atoms): 298 to 800 s each on 16 vCPUs (AMD EPYC).", "relaxation of the lowest candidates by B3LYP-D4 in C-PCM water, in PySCF, 2 runs (3 to 11 atoms): 17 to 108 s each on 4 vCPUs (AMD EPYC).", "vibrations by B3LYP-D4 in C-PCM water, in PySCF, 2 runs (3 to 11 atoms): 7 to 101 s each on 4 vCPUs (AMD EPYC).", "search by a learned potential (OrbMol-v2) plus a model of solvation (3 atoms): 10 s on 4 vCPUs (AMD EPYC).", "def2-TZVPD single points in PySCF, in four functionals in SMD water, and in ωB97M-V also in C-PCM and a vacuum, 2 runs (29 to 32 atoms): 876 to 1,039 s each on 16 vCPUs (AMD EPYC, Intel Xeon).", "def2-TZVPD single points in PySCF, in four functionals in SMD water, and in ωB97M-V also in C-PCM and a vacuum, 2 runs (3 to 11 atoms): 18 to 74 s each on 4 vCPUs (AMD EPYC)."]}